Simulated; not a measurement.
{"formula": "Mg3Cd", "space_group": "P6_3/mmc", "property": "relaxed structure and ground state", "method": {"name": "PBE0", "program": "dft", "in_general": "The crystal is relaxed with density functional theory in a plane-wave PAW code, using PBE0, a hybrid functional with a quarter of exact exchange, with spin. DFT starts from a learned potential's guess (PET-MAD or PET-OMat) where that lies near the starting structure, and from the starting structure too where the guess goes far. A few collinear magnetic orders are tried wherever a moment survives, and the relaxation keeps the starting symmetry unless such an order lowers it. All this is at 0 K, for perfectly ordered crystals, without zero-point energy, spin–orbit coupling, a Hubbard U or long-range dispersion forces. Here r²SCAN relaxes each crystal first and searches its magnetic orders. PBE0 then relaxes it again on a coarser k-mesh, and its energy is corrected to the usual mesh by the change that r²SCAN shows between the two. In HSE06, where we tested it, that leaves an error of about 2 meV per atom in an insulator, and up to 20 in a metal. Where both functionals give a crystal no moments and a gap of over 0.15 eV, and r²SCAN shows that the coarser mesh displaces its structure, that is corrected in the same way."}, "notes": ["PBE0 began from r²SCAN's result, and ran on a coarser k-mesh. Its energy is corrected to the usual mesh by the change that r²SCAN shows between the two, which in a metal leaves it uncertain by 5 to 20 meV per atom."], "structure": {"cell": {"a": 6.306, "c": 5.071}, "sites": [["Mg", "6h", 0.8321, 0.6642, 0.25], ["Cd", "2c", "1/3", "2/3", 0.25]], "relaxed_in": "PBE0", "starting_structure": "a calculated one from the Materials Project", "before_relaxation": {"space_group": "P6_3/mmc", "cell": {"a": 6.3, "c": 4.947}, "sites": [["Mg", "6h", 0.8325, 0.665, 0.25], ["Cd", "2c", "1/3", "2/3", 0.25]]}}, "values": {"volume_Å3_per_atom": 21.83, "density_g_per_cm3": 3.52, "formation_energy_eV_per_atom": -0.073, "band_gap_eV": 0.0, "magnetic_order": "none"}, "notes_on_the_results": {"notes": ["Relaxed Mg₃Cd: space group P6_3/mmc, 8 atoms in the primitive cell, 21.83 Å³ per atom, 3.52 g/cm³", "Neighbours: Mg has 4 Cd (2 at 3.11 and 2 at 3.15 Å) and 8 Mg (6 at 3.13 and 2 at 3.18 Å) [anticuboctahedron]. Cd has 12 Mg (6 at 3.11 and 6 at 3.15 Å) [anticuboctahedron].", "Formation energy: −0.073 eV per atom, from hcp Mg (space group P6_3/mmc) and hcp Cd (space group P6_3/mmc).", "Magnetism: no moments.", "r²SCAN had relaxed the crystal to 21.35 Å³ per atom.", "Band gap (PBE0): none, so it is a metal."]}, "run_times": {"this_calculation": ["r²SCAN single point, 6 runs (8 atoms): from 5 s (80 k-points) to 9 s (640 k-points) on 4 vCPUs (AMD EPYC), summing to 44 s.", "r²SCAN relaxation (8 atoms, 288 k-points, 5 steps): 12 s on 4 vCPUs (AMD EPYC).", "PBE0 relaxation (8 atoms, 80 k-points, 4 steps): 51 s on 16 vCPUs (AMD EPYC).", "Together these used 17 vCPU-minutes."]}}